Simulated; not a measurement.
{"formula": "BiMn(AsO4)2", "space_group": "Imm2", "property": "surface energy and work function", "of": {"face": "(0 1 1)", "terminations": ["Mn, with 2 O at 0.23 Å beneath it as cut", "Bi, with 2 O at 0.30 Å beneath it as cut"]}, "method": {"name": "r²SCAN on a slab", "program": "dft", "known_error": "In our r²SCAN tests on four faces of Fe and Ni, work functions were 0.25 to 1.0 eV too low, and Fe's mean surface energy matched measurement; other magnets' are untested."}, "notes": ["The slab was started in the crystal's magnetic order, and no other was tried at the face.", "The surface stress is rough: in our test on one face of a metal, it went from 0.8 to 1.9 N/m with the mesh and the thickness.", "The moments are sizes, for each element's outermost atoms, however deep those lie. Each is within a sphere whose radius is about 0.4 of its atom's shortest bond, so a change in that bond at the face changes the value by that alone.", "The cut breaks 9.3 Bi–O (2.31 to 2.47 Å) and 9.3 Mn–O (2.29 to 2.51 Å) bonds per nm², for the two new faces together.", "The slab's two sides differ, so its energy and stress are their means, and any pair of numbers is in the order of the terminations.", "The slab's atoms weren't shaken in DFT, so any distortion that orders the orbitals at the face may have been missed. In our tests with a U on six faces whose ions have a choice of orbitals, shaking lowered two surface energies, by 12 and 23%.", "The slab is bare and stoichiometric. A learned potential (PET-OMat) chose its cut and starting positions, from which r²SCAN relaxed it, with its middle held. A reconstruction may have been missed, and no other thickness was tried.", "The values leave out spin–orbit coupling.", "The remaining notes are on the crystal's structure and ground state.", "Without a U, r²SCAN can turn an insulating oxide or halide with moments into a metal.", "r²SCAN can give a metal moments that are too large, or that the real one lacks, and can choose the wrong order."], "caution": "Some of these results are doubtful; see the notes after them.", "structure": {"cell": {"a": 6.866, "b": 6.992, "c": 6.33}, "sites": [["Bi", "2a", 0, 0, 0], ["Mn", "2b", 0, 0.5, 0.2185], ["As", "2a", 0, 0, 0.4941], ["As", "2b", 0, 0.5, 0.7433], ["O", "4c", 0.1901, 0, 0.6696], ["O", "4c", 0.3204, 0, 0.064], ["O", "4d", 0, 0.1869, 0.3232], ["O", "4d", 0, 0.3235, 0.9276]], "relaxed_in": "r²SCAN", "starting_structure": "a calculated one from the Alexandria database", "slab": {"atoms": 72, "thickness_A": 14.1, "surface_cell": {"a": 6.87, "b": 9.43, "gamma": 90.0}}}, "values": {"mean_surface_energy_J_per_m2": 0.29, "work_function_eV": [6.87, 5.79], "mean_tensile_surface_stress_averaged_over_directions_N_per_m": 0.9, "outer_atoms_move_out_from_slab_middle_A": [{"Mn": -0.38}, {"Bi": -0.17}], "moment_within_spheres_of_topmost_atoms_μB": [{"Mn": 3.13}, {"Mn": 3.81}], "their_moment_within_spheres_in_the_crystal_μB": [{"Mn": 3.98}, {"Mn": 3.98}]}, "ground_state": {"method": "r²SCAN", "program": "dft", "energy_above_hull_meV_per_atom": 169, "magnetic_order": "antiferromagnetic"}, "notes_on_the_results": {"notes": ["The atoms of so soft a crystal can stay where the learned potential left them, with forces under the limit, so the outer atoms' moves are unsure.", "In r²SCAN+U (U = 1.7 eV on Mn) the crystal is a metal. Here it's relaxed and cut without the U, which our slabs keep only for closed shells, or for magnets with a clear gap. The slab's d or f electrons may still have settled in other orbitals than the crystal's, which isn't checked directly.", "The remaining notes are on the crystal's structure and ground state.", "The crystal's relaxation began in space group I-4m2 with 12 atoms in the primitive cell, and didn't keep that symmetry.", "The ground state's Fermi level lies about 0.4 eV below a gap of about 3.1 eV, with 2 holes between them for every 24 atoms."]}, "run_times": {"this_property": ["The learned potential PET-OMat, first guess at the structure, which DFT may not use (24 atoms): 11 s on 4 vCPUs (AMD EPYC).", "The learned potential PET-OMat, screening and relaxations of candidate slabs, 4 runs: from 4.0 min (at most 96 atoms, 1 face) to 14 min (at most 96 atoms, 9 faces) on 16 vCPUs (AMD EPYC), summing to 32 min.", "r²SCAN relaxation in a fixed cell, 4 runs (spin-polarised, cell with vacuum): from 3.9 min (48 atoms, 36 k-points, 10 steps) to 22 min (72 atoms, 24 k-points, 25 steps) on 16 vCPUs (AMD EPYC), summing to 41 min.", "r²SCAN single point, 7 runs (spin-polarised): from 77 s (24 atoms, 672 k-points) to 7.5 min (72 atoms, 54 k-points, cell with vacuum) on 16 vCPUs, summing to 28 min.", "Together these used 27 vCPU-hours.", "These runs were for 4 cuts of its faces together."]}}